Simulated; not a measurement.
{"formula": "C12H9N2O5PV", "space_group": "P2_1/m", "property": "electric field gradients and quadrupole couplings", "method": {"name": "r²SCAN+rVV10", "program": "dft", "known_error": "In our tests on 74 crystals, none a known magnet or with a U, 83 quadrupole couplings lay typically 10% from the measured ones, but small ones can be far off, and in four salts with nearly degenerate d orbitals Fe's Mössbauer splittings were mostly 1.6 to 3 times too large."}, "notes": ["The gradients are for atoms at rest. Vzz is the tensor's principal value of largest size. A coupling is the size of eQVzz/h, for the isotope's tabulated quadrupole moment Q (Stone, IAEA, INDC(NDS)-0833, 2021). A site's number counts its element's sites in the structure's order.", "The gradients are those of the magnetic state, whose order, uneven filling of the orbitals or slight distortion can give a site a gradient or an asymmetry that the structure's symmetry forbids. Where it makes a site's atoms differ, the largest is given. An NQR line leaves out the hyperfine field of that order, which would split it.", "Our tests had no ²H, and no ¹⁴N in a molecule. Where water or a CH₃, NH₃ or NH₄ group turns, a measured coupling is an average, and can be far smaller.", "The remaining notes are on the crystal's structure and ground state.", "Without a U, the gap in r²SCAN+rVV10 of a compound with moments on an open d shell can be several times too narrow.", "r²SCAN+rVV10 can choose the wrong magnetic order, or give one to a crystal that really has none."], "caution": "Some of these results are doubtful; see the notes after them.", "structure": {"cell": {"a": 9.649, "b": 6.318, "c": 9.896, "beta": 102.92}, "sites": [["N", "2e", 0.0767, 0.25, 0.3256], ["N", "2e", 0.2952, 0.25, 0.1995], ["H", "2e", 0.2419, 0.25, 0.8], ["H", "2e", 0.4402, 0.25, 0.6899], ["H", "2e", 0.4844, 0.25, 0.9531], ["H", "2e", 0.5087, 0.25, 0.2134], ["H", "2e", 0.6875, 0.25, 0.1153], ["H", "2e", 0.7448, 0.25, 0.3758], ["H", "2e", 0.7749, 0.25, 0.8964], ["H", "2e", 0.9745, 0.25, 0.7804], ["H", "2e", 0.9979, 0.25, 0.5021], ["V", "2e", 0.2939, 0.25, 0.4298], ["C", "2e", -0.0054, 0.25, 0.8928], ["C", "2e", 0.0472, 0.25, 0.1852], ["C", "2e", 0.1378, 0.25, 0.9718], ["C", "2e", 0.1636, 0.25, 0.1179], ["C", "2e", 0.2569, 0.25, 0.9121], ["C", "2e", 0.3913, 0.25, 0.9973], ["C", "2e", 0.4059, 0.25, 0.1414], ["C", "2e", 0.7962, 0.25, 0.175], ["C", "2e", 0.8272, 0.25, 0.3177], ["C", "2e", 0.8837, 0.25, 0.9569], ["C", "2e", 0.9071, 0.25, 0.1044], ["C", "2e", 0.9694, 0.25, 0.3898], ["P", "2e", 0.6193, 0.25, 0.5954], ["O", "2e", 0.2688, 0.25, 0.5862], ["O", "2e", 0.5018, 0.25, 0.4626], ["O", "2e", 0.5444, 0.25, 0.7239], ["O", "4f", 0.2847, 0.557, 0.3927]], "relaxed_in": "r²SCAN+rVV10", "starting_structure": "a measured one from the Crystallography Open Database"}, "values": {"sites": {"N1": {"Vzz_1e21_V_per_m2": -6.27, "asymmetry": 0.03, "isotope": "14N", "quadrupole_coupling_size_MHz": 3.1, "highest_NQR_line_MHz": 2.35}, "N2": {"Vzz_1e21_V_per_m2": -7.77, "asymmetry": 0.15, "isotope": "14N", "quadrupole_coupling_size_MHz": 3.84, "highest_NQR_line_MHz": 3.02}, "H1": {"Vzz_1e21_V_per_m2": 2.63, "asymmetry": 0.06, "isotope": "2H", "quadrupole_coupling_size_MHz": 0.182, "highest_NQR_line_MHz": 0.139}, "H2": {"Vzz_1e21_V_per_m2": 3.28, "asymmetry": 0.14, "isotope": "2H", "quadrupole_coupling_size_MHz": 0.227, "highest_NQR_line_MHz": 0.178}, "H3": {"Vzz_1e21_V_per_m2": 2.82, "asymmetry": 0.07, "isotope": "2H", "quadrupole_coupling_size_MHz": 0.195, "highest_NQR_line_MHz": 0.15}, "H4": {"Vzz_1e21_V_per_m2": 2.82, "asymmetry": 0.07, "isotope": "2H", "quadrupole_coupling_size_MHz": 0.195, "highest_NQR_line_MHz": 0.15}, "H5": {"Vzz_1e21_V_per_m2": 2.91, "asymmetry": 0.06, "isotope": "2H", "quadrupole_coupling_size_MHz": 0.201, "highest_NQR_line_MHz": 0.154}, "H6": {"Vzz_1e21_V_per_m2": 2.89, "asymmetry": 0.07, "isotope": "2H", "quadrupole_coupling_size_MHz": 0.2, "highest_NQR_line_MHz": 0.153}, "H7": {"Vzz_1e21_V_per_m2": 2.77, "asymmetry": 0.07, "isotope": "2H", "quadrupole_coupling_size_MHz": 0.191, "highest_NQR_line_MHz": 0.147}, "H8": {"Vzz_1e21_V_per_m2": 2.81, "asymmetry": 0.05, "isotope": "2H", "quadrupole_coupling_size_MHz": 0.194, "highest_NQR_line_MHz": 0.148}, "H9": {"Vzz_1e21_V_per_m2": 2.81, "asymmetry": 0.06, "isotope": "2H", "quadrupole_coupling_size_MHz": 0.194, "highest_NQR_line_MHz": 0.149}, "V": {"Vzz_1e21_V_per_m2": 2.48, "asymmetry": 0.5, "Vzz_axis": "towards a neighbouring O", "isotope": "51V", "quadrupole_coupling_size_MHz": 3.11, "highest_NQR_line_MHz": 0.65}, "C1": {"Vzz_1e21_V_per_m2": 2.97, "asymmetry": 0.35}, "C2": {"Vzz_1e21_V_per_m2": -2.27, "asymmetry": 0.77}, "C3": {"Vzz_1e21_V_per_m2": 2.77, "asymmetry": 0.13}, "C4": {"Vzz_1e21_V_per_m2": 2.19, "asymmetry": 0.89}, "C5": {"Vzz_1e21_V_per_m2": 3.91, "asymmetry": 0.15}, "C6": {"Vzz_1e21_V_per_m2": 2.94, "asymmetry": 0.11}, "C7": {"Vzz_1e21_V_per_m2": 3.2, "asymmetry": 0.66}, "C8": {"Vzz_1e21_V_per_m2": 3.47, "asymmetry": 0.22}, "C9": {"Vzz_1e21_V_per_m2": 3.29, "asymmetry": 0.17}, "C10": {"Vzz_1e21_V_per_m2": 2.91, "asymmetry": 0.39}, "C11": {"Vzz_1e21_V_per_m2": 2.81, "asymmetry": 0.12}, "C12": {"Vzz_1e21_V_per_m2": 3.08, "asymmetry": 0.85}, "P": {"Vzz_1e21_V_per_m2": 3.11, "asymmetry": 0.41}, "O1": {"Vzz_1e21_V_per_m2": 3.71, "asymmetry": 0.86, "isotope": "17O", "quadrupole_coupling_size_MHz": 2.3, "highest_NQR_line_MHz": 0.621}, "O2": {"Vzz_1e21_V_per_m2": 9.49, "asymmetry": 0.45, "isotope": "17O", "quadrupole_coupling_size_MHz": 5.87, "highest_NQR_line_MHz": 1.7}, "O3": {"Vzz_1e21_V_per_m2": 12.1, "asymmetry": 0.92, "isotope": "17O", "quadrupole_coupling_size_MHz": 7.47, "highest_NQR_line_MHz": 2.0}, "O4": {"Vzz_1e21_V_per_m2": 9.73, "asymmetry": 0.1, "isotope": "17O", "quadrupole_coupling_size_MHz": 6.02, "highest_NQR_line_MHz": 1.8}}}, "ground_state": {"method": "r²SCAN+rVV10", "program": "dft", "energy_above_hull_meV_per_atom": 166, "magnetic_order": "antiferromagnetic"}, "notes_on_the_results": {"notes": ["By Löwdin's projections, V's d orbitals hold 3.23 electrons, and dxy + dx²−y² − (dxz + dyz)/2 − dz² is +0.32, with z along the axis of Vzz. These counts move charge from anions to cations, so they compare only between sites with like neighbours, and to about 0.03 electron. A positive imbalance makes Vzz more positive, but uneven p orbitals, which aren't counted, often outweigh it.", "Where the asymmetry is near 1, Vzz's sign and axis say little."]}, "run_times": {"this_property": ["r²SCAN+rVV10 single point with electric field gradients (60 atoms, 72 k-points, spin-polarised): 2.7 min on 16 vCPUs (AMD EPYC).", "r²SCAN+rVV10 single point (60 atoms, 72 k-points, spin-polarised): 3.9 min on 16 vCPUs (AMD EPYC).", "Together these used 1.8 vCPU-hours."]}}